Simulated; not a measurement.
{"property": "binding energies and charge levels of a defect pair", "host": "wurtzite GaN", "formula": "GaN", "space_group": "P6_3mc", "defect": "S on a site of N next to a vacancy of Ga", "symbol": "S_N–v_Ga", "method": "The defects' values and the gaps are calculated by DFT, and not measured. The main ones are the hybrid HSE06's, with r²SCAN's beside them where those were obtained. The program is the DFT code (and for some runs version 0.2.0), a plane-wave PAW code, at 420 eV, with one mean-value k-point in each supercell. In every functional the cell is held at r²SCAN's lattice, and the host's sites and the distances between them are r²SCAN's. At each charge r²SCAN relaxed many starts in the small cell (sites, bonds made or broken, spins and random moves), and the best of those in the main cell. HSE06 then relaxed the best few at the charges that might be stable, with further starts where a carrier might settle on one atom. Charged cells have Kumagai and Oba's correction (Phys. Rev. B 89, 195205), by our own code, with the static permittivity. Band edges are the perfect crystal's in the same functional, a hybrid's from a coarse mesh plus r²SCAN's change to a fine one, and they aren't shifted to the measured gap. As a check of the size, r²SCAN's lowest structures were relaxed again in the large cell. There is no spin–orbit coupling, dispersion term or vibrational energy. Each run's spin is collinear and fixed. Open shells with no net spin were tried only on dangling bonds in a covalent crystal, or where some moments had turned over by themselves. Holes on separate anions were mostly tried only with parallel spins, so their net spin is undecided.", "known_error": "Against 60 measured levels of pairs, most of them in Si and none a deep one in an oxide, this method's HSE06 missed by 0.09 eV on average and by at most 0.42, so close levels or spins may be in the wrong order, and 14 of the 60 came out metastable or at or beyond a band's edge. Against 18 measured binding energies HSE06 missed by 0.21 eV on average and by at most 0.74, nearly always binding too strongly. Other functionals' values weren't checked against measurements. Levels in wide-gap oxides and nitrides are probably less sure, since they move with the share of exact exchange. The large cell moved about 95% of r²SCAN's levels and bindings by 0.09 eV or less, though it tends to move a layered host's further. Searching 61 defects again, with three times the random moves, found a lower state in HSE06 for 5 of them, by 0.2 to 0.5 eV, and at 7 of 183 stable charges.", "definitions": "The two parts are nearest neighbours of their kinds of site, and an interstitial lies beside its partner or on an atom beside it. A binding energy is the separate parts' energy less the pair's, so it's positive where they attract. At a fixed charge the parts share it in the cheapest way that their counted states allow, which may leave a hole (h⁺) or an electron (e⁻) to the crystal. At a given Fermi level each has its own stable charge, and electrons come and go at that level. A neutral defect is the lowest of its neutral state and its charged ones with their carriers given to the crystal, at the band's edge or self-trapped. Each charge has the lowest sites, shape and spin that were found for it, so a level may join states on unlike sites. Levels are thermodynamic. Stable charges, structures and unlabelled values are HSE06's. A level at or just beyond an edge is of a localised state, and may lie inside the real gap, above all where HSE06's is too narrow. Another functional's values are for the same charges, from its own valence band, and may lie outside its own gap. They're left out where no such state was obtained in it, or its lowest isn't counted. A state isn't counted if a carrier has over 30% of its weight spread on the far half of the atoms, so shallow, hydrogen-like levels are missing, and such a donor or acceptor shows as charged across the gap. Nor is one in which the host breaks down at an extreme charge, by joining its anions with more holes than the parts bring or by further atoms leaving their sites, though most that have a milder charge's shape do count, as do most pairs with v_O at +2. Such states weren't searched in full. A state's energy is its cell's less the perfect cell's, with its electrons exchanged at the valence band's top and no reservoir for its atoms. Its nearest atoms are in Å from its middle. An atom's moment is the spin in its share of the cell, which can be a neighbour's dangling bond's. A small v is a vacancy.", "notes_with_values_in_HSE06_unless_they_name_another_method": ["Some of these results are doubtful; see the notes after them."], "band_gap_eV": {"HSE06": 3.2, "r2SCAN": 2.35}, "binding_energies": {"at_fixed_charge": [{"reaction": "S_N(+1) + v_Ga(0) → S_N–v_Ga(+1)", "binding_eV": {"HSE06": 1.99, "r2SCAN": 1.84, "r2SCAN_in_the_large_cell": 1.84}}, {"reaction": "S_N(+1) + v_Ga(-1) → S_N–v_Ga(0)", "binding_eV": {"HSE06": 2.29, "r2SCAN": 2.19, "r2SCAN_in_the_large_cell": 2.2}}, {"reaction": "S_N(+1) + v_Ga(-2) → S_N–v_Ga(-1)", "binding_eV": {"HSE06": 2.61, "r2SCAN": 2.56, "r2SCAN_in_the_large_cell": 2.54}}, {"reaction": "S_N(+1) + v_Ga(-3) → S_N–v_Ga(-2)", "binding_eV": {"HSE06": 2.94, "r2SCAN": 2.91, "r2SCAN_in_the_large_cell": 2.9}}], "by_fermi_level_in_HSE06": [{"fermi_level": "the valence band's top", "reaction": "S_N(+1) + v_Ga(+1) + e⁻ → S_N–v_Ga(+1)", "doubt": "Undecided, since in HSE06 it would move by +0.3 eV with the rearranged states that aren't counted.", "binding_eV": {"HSE06": 1.27}}, {"fermi_level": "mid-gap", "reaction": "S_N(+1) + v_Ga(-1) + e⁻ → S_N–v_Ga(-1)", "binding_eV": {"HSE06": 2.38}}, {"fermi_level": "the conduction band's bottom", "reaction": "S_N(+1) + v_Ga(-3) → S_N–v_Ga(-2)", "binding_eV": {"HSE06": 2.94}}], "between_neutral_defects_in_HSE06": {"binding_eV": {"HSE06": 4.06}, "with_their_carriers_in_the_crystal": ["S_N(+1)"]}, "further_apart_in_r2SCAN": {"charge": -2, "about": "Some pairings beyond nearest neighbours, on the nearest pair's kinds of site, each relaxed once at its spin, with no search. A negative energy means that it's bound more strongly.", "pairings": [{"sites_apart_Å": 3.23, "energy_above_the_nearest_pair_eV": {"r2SCAN": 1.61}}, {"sites_apart_Å": 3.73, "energy_above_the_nearest_pair_eV": {"r2SCAN": 1.8}}, {"sites_apart_Å": 3.74, "energy_above_the_nearest_pair_eV": {"r2SCAN": 1.81}}, {"sites_apart_Å": 3.74, "energy_above_the_nearest_pair_eV": {"r2SCAN": 1.85}}, {"sites_apart_Å": 4.54, "energy_above_the_nearest_pair_eV": {"r2SCAN": 1.83}}]}}, "stable_charges_in_HSE06": [1, 0, -1, -2], "charge_transition_levels": [{"transition": "(+1/0)", "above_valence_band_eV": {"HSE06": 1.12, "r2SCAN": 0.63, "r2SCAN_in_the_large_cell": 0.64}, "below_conduction_band_in_HSE06_eV": 2.07}, {"transition": "(0/-1)", "above_valence_band_eV": {"HSE06": 1.51, "r2SCAN": 1.0, "r2SCAN_in_the_large_cell": 1.01}, "below_conduction_band_in_HSE06_eV": 1.69}, {"transition": "(-1/-2)", "above_valence_band_eV": {"HSE06": 1.89, "r2SCAN": 1.39, "r2SCAN_in_the_large_cell": 1.39}, "below_conduction_band_in_HSE06_eV": 1.31}], "parts_alone": {"S_N": {"stable_charges_in_HSE06": [1], "charge_transition_levels": []}, "v_Ga": {"stable_charges_in_HSE06": [1, 0, -1, -2, -3], "charge_transition_levels": [{"transition": "(+1/0)", "above_valence_band_eV": {"HSE06": 0.72, "r2SCAN": 0.04, "r2SCAN_in_the_large_cell": 0.04}, "below_conduction_band_in_HSE06_eV": 2.48}, {"transition": "(0/-1)", "above_valence_band_eV": {"HSE06": 1.42, "r2SCAN": 0.98, "r2SCAN_in_the_large_cell": 1.0}, "below_conduction_band_in_HSE06_eV": 1.78}, {"transition": "(-1/-2)", "above_valence_band_eV": {"HSE06": 1.83, "r2SCAN": 1.36, "r2SCAN_in_the_large_cell": 1.35}, "below_conduction_band_in_HSE06_eV": 1.37}, {"transition": "(-2/-3)", "above_valence_band_eV": {"HSE06": 2.22, "r2SCAN": 1.74, "r2SCAN_in_the_large_cell": 1.74}, "below_conduction_band_in_HSE06_eV": 0.98}]}}, "states": [{"method": "HSE06", "charge": 2, "stable_for_fermi_levels_eV": null, "net_spin_μB": 2, "structure": "One S lies 0.48 Å from a 4-fold site of N, with 3 Ga at 2.29 to 2.30 Å. A 4-fold site of Ga is empty, 1.47 Å from the S. Of the host's other atoms, these have drawn together: N–N from 3.18 to 1.62 Å. Of the host's other atoms, these have drawn apart: N–Ga from 1.95 to 3.03 Å. Its largest moments, in μB, are 0.85 on N and 0.85 on N.", "energy_eV": {"HSE06": 3270.517}, "of_which_Kumagai_Oba_correction_eV": 0.448}, {"method": "HSE06", "charge": 1, "stable_for_fermi_levels_eV": [0.0, 1.12], "net_spin_μB": 3, "structure": "One S lies 0.47 Å from a 4-fold site of N, with 3 Ga at 2.29 Å. A 4-fold site of Ga is empty, 1.48 Å from the S. Its largest moments, in μB, are 0.85 on N, 0.85 on N, 0.85 on N and 0.10 on S.", "energy_eV": {"HSE06": 3269.539}, "of_which_Kumagai_Oba_correction_eV": 0.082, "nearest_atoms": ["S 0.00 0.00 0.74", "N 0.00 -2.11 -1.46", "N -1.83 1.05 -1.46", "N 1.83 1.05 -1.46", "Ga 0.00 -2.00 1.87", "Ga 1.73 1.00 1.87", "Ga -1.73 1.00 1.87"], "next_state_found": {"method": "HSE06", "higher_by_eV": {"HSE06": 0.01}, "net_spin_μB": 1, "structure": "One S lies 0.47 Å from a 4-fold site of N, with 3 Ga at 2.29 Å. A 4-fold site of Ga is empty, 1.48 Å from the S. Its largest moments, in μB, are 0.85 on N, 0.85 on N and -0.85 on N. With opposed moments it may be a broken-symmetry stand-in, in which case the true spin state and the gaps to other spins may differ."}}, {"method": "HSE06", "charge": 0, "stable_for_fermi_levels_eV": [1.12, 1.51], "net_spin_μB": 2, "structure": "One S lies 0.43 Å from a 4-fold site of N, with 3 Ga at 2.25 to 2.29 Å. A 4-fold site of Ga is empty, 1.52 Å from the S. Its largest moments, in μB, are 0.85 on N and 0.84 on N.", "energy_eV": {"HSE06": 3270.662}, "of_which_Kumagai_Oba_correction_eV": 0, "nearest_atoms": ["S 0.62 -0.38 -0.24", "N -0.62 2.36 -0.44", "N -2.43 -0.68 -0.50", "N -0.60 0.36 2.48", "Ga 0.97 -2.53 0.30", "Ga 2.66 0.47 0.30", "Ga 0.94 -0.52 -2.51"], "next_state_found": {"method": "HSE06", "higher_by_eV": {"HSE06": 0.02}, "net_spin_μB": 2, "structure": "One S lies 0.42 Å from a 4-fold site of N, with 3 Ga at 2.26 to 2.28 Å. A 4-fold site of Ga is empty, 1.54 Å from the S. Its largest moments, in μB, are 0.85 on N and 0.85 on N."}}, {"method": "HSE06", "charge": -1, "stable_for_fermi_levels_eV": [1.51, 1.89], "net_spin_μB": 1, "structure": "One S lies 0.40 Å from a 4-fold site of N, with 3 Ga at 2.24 to 2.27 Å. A 4-fold site of Ga is empty, 1.54 Å from the S. Its largest moments, in μB, are 0.85 on N.", "energy_eV": {"HSE06": 3272.171}, "of_which_Kumagai_Oba_correction_eV": 0.243, "nearest_atoms": ["S 0.62 -0.38 -0.26", "N -0.62 2.39 -0.44", "N -0.62 0.36 2.42", "N -2.44 -0.68 -0.48", "Ga 0.96 -2.51 0.33", "Ga 0.95 -0.53 -2.49", "Ga 2.64 0.46 0.33"], "next_state_found": {"method": "HSE06", "higher_by_eV": {"HSE06": 0.05}, "net_spin_μB": 1, "structure": "One S lies 0.39 Å from a 4-fold site of N, with 3 Ga at 2.24 to 2.26 Å. A 4-fold site of Ga is empty, 1.56 Å from the S. Its largest moments, in μB, are 0.85 on N."}}, {"method": "HSE06", "charge": -2, "stable_for_fermi_levels_eV": [1.89, 3.2], "net_spin_μB": 0, "structure": "One S lies 0.40 Å from a 4-fold site of N, with 3 Ga at 2.24 to 2.25 Å. A 4-fold site of Ga is empty, 1.55 Å from the S.", "energy_eV": {"HSE06": 3274.061}, "of_which_Kumagai_Oba_correction_eV": 0.808, "nearest_atoms": ["S -0.63 -0.36 -0.26", "N 0.63 2.40 -0.45", "N 2.41 -0.67 -0.45", "N 0.62 0.35 2.46", "Ga -0.93 -2.51 0.32", "Ga -2.64 0.44 0.32", "Ga -0.92 -0.53 -2.49"], "next_state_found": {"method": "HSE06", "higher_by_eV": {"HSE06": 0.08}, "net_spin_μB": 0, "structure": "One S lies 0.38 Å from a 4-fold site of N, with 3 Ga at 2.24 Å. A 4-fold site of Ga is empty, 1.57 Å from the S."}}], "search": {"charges_tried": [-4, -3, -2, -1, 0, 1, 2], "r2SCAN_relaxations_in_the_small_cell": 377, "r2SCAN_relaxations_in_the_main_cell": 25, "HSE06_relaxations": 20}, "host_crystal": {"lattice": "relaxed in r²SCAN", "primitive_cell_Å": ["3.1830 0.0000 0.0000", "-1.5915 2.7566 0.0000", "0.0000 0.0000 5.1833"], "atoms_Å": ["Ga 0.0000 1.8377 0.0001", "Ga 1.5915 0.9189 2.5917", "N 0.0000 1.8377 1.9530", "N 1.5915 0.9189 4.5447"], "static_permittivity_in_r2SCAN_xx_yy_zz": [9.6, 9.6, 10.6], "supercells": {"small": {"atoms": 72, "nearest_image_Å": 9.9}, "main": {"atoms": 156, "nearest_image_Å": 12.6, "matrix": [[3, -1, 1], [-2, -3, 2], [1, -2, -2]], "k_point": [0.23, 0.27, 0.25]}, "large": {"atoms": 312, "nearest_image_Å": 16.4}}}, "notes_on_the_results": {"notes_with_values_in_HSE06_unless_they_name_another_method": ["S_N–v_Ga(+1) has another spin within 0.1 eV, so its spin is undecided.", "In HSE06, for Fermi levels from 0.00 to 0.87 eV, the atoms of S_N–v_Ga are lowest at the charge +2, by up to 0.87 eV, with an atom on or near another's site. That is taken as another defect and isn't counted, so the charges that are given as stable there are only metastable. There: One S lies 0.58 Å from a 4-fold site of Ga, with 2 N at 1.73 Å and 1 Ga at 2.71 Å. A 4-fold site of N is empty, 1.68 Å from the S.", "v_Ga(+1) has another spin within 0.1 eV, so its spin is undecided.", "v_Ga(0) has another spin within 0.1 eV, so its spin is undecided.", "v_Ga(+2) has a state in which atoms of the host have joined or left their sites to take the further holes, which isn't counted. It would lie under the less positive charges for a Fermi level below 0.34 eV.", "v_Ga(+3) has a state in which atoms of the host have joined or left their sites to take the further holes, which isn't counted. It would lie under the less positive charges for a Fermi level below 0.28 eV."]}, "run_times": ["search of many r²SCAN relaxations, four at a time, in the small cell, 12 runs (71 to 72 atoms): 372 to 2,184 s each on 16 vCPUs (AMD EPYC).", "r²SCAN relaxation, in the main cell, 32 runs: 49 to 231 s each on 8 vCPUs (AMD EPYC).", "HSE06 band edges, in the primitive cell (4 atoms): 11 s on 32 vCPUs (AMD EPYC).", "r²SCAN band edges, in the primitive cell, 2 runs (4 atoms): 6 to 9 s each on 32 vCPUs (AMD EPYC).", "HSE06 relaxation, in the main cell, 21 runs: 6 to 24 s each on one H100.", "r²SCAN relaxation, in the large cell: 58 s on 32 vCPUs (AMD EPYC).", "r²SCAN relaxation, in the large cell, 4 runs: 6 to 10 s each on one H100."]}